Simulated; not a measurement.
{"formula": "C8H12BGaIN4S2", "space_group": "C2/m", "property": "band gap", "method": {"name": "HSE06, without phonons or spin–orbit coupling, but for the values that name the coupling", "program": "dft", "known_error": ""}, "notes": ["The change that spin–orbit coupling makes to the gap is from HSE06 made self-consistent with it.", "Coordinates of k are in the reciprocal axes of the conventional cell."], "values": {"band_gap_eV": 3.39, "gap_type": "indirect", "valence_top_at": "zone-boundary point k = (0.5, 0.5, −0.5)", "conduction_bottom_at": "zone-boundary point k = (0, 1, 0)", "least_direct_gap_eV": 3.51, "least_direct_gap_at": "zone-boundary point k = (0, 1, 0)", "band_gap_with_spin_orbit_eV": 3.37, "least_direct_gap_with_spin_orbit_eV": 3.48}, "structure": {"cell": {"a": 12.106, "b": 11.786, "c": 11.048, "beta": 121.26}, "sites": [["Ga", "4i", 0.115, 0, 0.0488], ["B", "4i", 0.278, 0, 0.4619], ["C", "8j", 0.0148, 0.3372, 0.1671], ["C", "8j", 0.0543, 0.2418, 0.388], ["C", "8j", 0.1248, 0.1511, 0.4658], ["C", "8j", 0.1579, 0.1701, 0.2887], ["N", "8j", 0.0757, 0.2526, 0.2785], ["N", "8j", 0.1891, 0.1071, 0.404], ["H", "4i", 0.3263, 0, 0.5892], ["H", "4i", 0.3549, 0, 0.424], ["H", "8j", -0.0093, 0.2997, 0.3979], ["H", "8j", -0.032, 0.3988, 0.1991], ["H", "8j", 0.0876, 0.379, 0.1528], ["H", "8j", 0.0574, 0.2969, 0.9316], ["H", "8j", 0.1354, 0.1147, 0.5608], ["S", "8j", 0.2191, 0.1613, 0.1783], ["I", "4i", 0.1888, 0, 0.8652]], "relaxed_in": "r²SCAN+rVV10", "starting_structure": "a measured one from the Crystallography Open Database"}, "ground_state": {"method": "r²SCAN+rVV10", "program": "dft", "energy_above_hull_meV_per_atom": 263, "band_gap_eV": 2.74, "band_gap_with_spin_orbit_eV": 2.73, "magnetic_order": "none"}, "run_times": {"this_property": ["HSE06 single point with band energies (58 atoms, 18 k-points, bands at 4 k-points): 61 s on 32 vCPUs (Intel Xeon).", "HSE06 single point with band energies (58 atoms, 9 k-points, bands at 2 k-points): 38 s on 16 vCPUs (Intel Xeon).", "HSE06+SOC single point with band energies (58 atoms, 9 k-points, bands at 2 k-points): 3.8 min on 32 vCPUs (Intel Xeon).", "Together these used 2.7 vCPU-hours."]}}